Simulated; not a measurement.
{"formula": "CdSnP2", "space_group": "I-42d", "property": "the electronic and static permittivities, Born charges and optical vibrations at Γ", "method": {"name": "the dielectric response, starting from the crystal as relaxed in r²SCAN+D4", "program": "our DFT code", "run_in": "r²SCAN+D4", "as_run": ["Our DFT code calculated the response to a field by perturbation theory in r²SCAN, and the vibrations at Γ from displacements in r²SCAN+D4, for the relaxed crystal."], "by_quantity": ["birefringence: r²SCAN, of the electrons alone, at long wavelengths; in size", "electronic permittivity: r²SCAN", "refractive index: r²SCAN, of the electrons alone, at long wavelengths"], "in_general": "Perturbation theory gives the electronic permittivity and, except in most magnets, the Born charges. Where it can't take the ground state's functional, another stands in. Harmonic vibrations give the ions' part. Against measurements, r²SCAN's electronic permittivity was typically 5% off (HSE06's 2%), at worst 31% high or 66% low, and the top frequency 3%. Across 120 crystals, r²SCAN's static permittivity was typically 4% off below 20, and 21% above. Our DFT code gives the electrons' response and force constants. A repeat uses VASP. Our own scripts take slopes where runs give only forces or Berry phases, impose symmetry and sum rules, find the modes, and apply Gonze and Lee's formulas.", "caveats": ["In our tests r²SCAN's ε∞ was 7% above measurement in GaAs, but 29% in Cu₂O, whose band edge has d states."]}, "notes": ["Our DFT code calculated the response to a field by perturbation theory in r²SCAN, and the vibrations at Γ from displacements in r²SCAN+D4, for the relaxed crystal."], "caution": "Some of these results are doubtful; see the notes after them.", "structure": {"cell": {"a": 5.912, "c": 11.554}, "sites": [["Cd", "4a", 0, 0, 0], ["Sn", "4b", 0, 0, 0.5], ["P", "8d", 0.2573, 0.25, 0.125]], "relaxed_in": "r²SCAN+D4", "starting_structure": "a calculated one from the Materials Project"}, "values": {"electronic_permittivity": "10.62 (in r²SCAN)", "static_permittivity": 13.3, "refractive_index": "3.259 (in r²SCAN)", "birefringence": "0.045 (in r²SCAN)", "lowest_optical_vibration_at_Γ_in_cm⁻¹": 59, "highest_vibration_at_Γ_without_the_longitudinal_shift_in_cm⁻¹": 350, "highest_vibration_at_Γ_with_the_longitudinal_shift_in_cm⁻¹": 360}, "notes_on_the_results": {"notes": ["Electronic permittivity ε∞, with the ions held: 10.52 in the plane of a and b and 10.82 along c, with a mean of 10.62. Well below the gap and above the vibrations, the mean gives a refractive index of 3.259, and the birefringence is 0.045, with the higher index for a field along c. In r²SCAN, whose gaps are usually too narrow, the least direct gap is only 0.84 eV, so the index and the figures that follow from it may be too large. In our tests r²SCAN's ε∞ was 7% above measurement in GaAs, but 29% in Cu₂O, whose band edge has d states.", "Born charges in e, as means over directions: Cd +2.05, Sn +2.68, P −2.37 (principal values −2.64, −2.26 and −2.21).", "Static permittivity, with the ions free and the cell held: 13.2 in the plane of a and b and 13.5 along c, with a mean of 13.3. Of the 2.69 that the ions add to the mean, 0.79 comes from the vibration at 311 cm⁻¹ (kinetic energy 79% P and 18% Sn), 0.74 from that at 277 cm⁻¹ (82% P and 12% Cd) and 0.67 from that at 279 cm⁻¹ (85% P and 13% Cd). The lowest vibration that adds 0.1 or more is at 147 cm⁻¹ (50% Sn and 47% Cd), and adds 0.13. The polar vibrations' mean frequency, weighted by what each adds and taken over inverse squares, is 274 cm⁻¹. That leaves out those under 147 cm⁻¹, which together add only 0.04.", "Optical vibrations at Γ, without the longitudinal shift, in cm⁻¹: 59* (×2), 75*, 77, 95* (×2), 147* (×2), 175, 277*, 279* (×2), 287, 299, 311* (×2), 330, 338* (×2), 339, 350*. Those marked * are infrared-active. The lowest one's kinetic energy is 72% Cd, 15% Sn and 13% P, and the highest one's 88% P and 12% Sn. With the field that a long polar wave brings, the highest frequency in any direction is 360 cm⁻¹."], "on_the_method": {"caveats": ["In r²SCAN, whose gaps are usually too narrow, the least direct gap is only 0.84 eV, so the index and the figures that follow from it may be too large."]}}, "run_times": {"this_calculation": ["Our DFT code, r²SCAN+D4 finite-difference Γ-point phonons with their ground state (8 atoms, 147 k-points): 33 s on 16 vCPUs (AMD EPYC).", "Our DFT code, r²SCAN DFPT permittivity and Born charges with their ground state, 2 runs (8 atoms): 2.1 min (147 k-points, 256-point k-mesh for the field's response in a reduced basis) and 7.7 min (432 k-points, 1,512-point non-uniform k-mesh for the field's response in a reduced basis) on 16 vCPUs (AMD EPYC).", "Together these used 2.8 vCPU-hours."]}}